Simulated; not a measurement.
{"formula": "FrCoAmSe3", "space_group": "Cmcm", "property": "magnetic ground state among collinear orders", "method": {"name": "r²SCAN+rVV10", "program": "dft", "known_error": "On compounds of Ce, Yb and the actinides in our tests, it told rightly whether a magnet has a net moment or is an antiferromagnet in 29 of 41, and gave moments to 30 of 43 that have no magnetic order."}, "notes": ["The moments are spins alone, and a site's is that within a sphere whose radius is about 0.4 of its atom's shortest bond.", "A label such as Se1 counts that element's sites, in the structure's order.", "The values with spin–orbit coupling rest on a further run, with no atom moved and the spins started along c. All the others leave it out.", "Nearly all the compounds of Am and Fr from which the hull is built are copies of like elements' compounds, so a missing competing phase is likelier than usual.", "A partly filled 5f shell has several states in r²SCAN, and a calculation can end in one that is up to 0.1 eV per atom above the lowest, with another gap and another ranking of the magnetic orders. In our tests, r²SCAN's volumes for metals with moments on americium ran from 4 to 15% too large. In our tests against measurement, r²SCAN bound trivalent americium too weakly, by about 0.8 eV for each Am atom, and tetravalent by 0.4. So it can make americium divalent where it really isn't.", "The moments on americium are the spins alone, without the orbital moment. In trivalent americium, the usual kind, the orbital moment cancels the spin, so americium may really have no moment.", "The fillings of the 5f orbitals in these states weren't compared, so some of the difference between them may not be a coupling of the spins.", "Plain r²SCAN's moments in the antiferromagnetic metals that we tested were about right where the measured ones are large, but 1 to 2 μB too high where those are about 2 μB or less. Plain r²SCAN also gives moments, small or large, to many metals that have no magnetic order.", "DFT can miss strong correlation in the 5f bands of americium, so the real states at the Fermi level may be quite different.", "Without a U, r²SCAN+rVV10 can turn an insulating sulfide or selenide with moments into a metal, as r²SCAN did GaV₄S₈ in our tests, though most such metals had no gap in HSE06 either."], "caution": "Some of these results are doubtful; see the notes after them.", "structure": {"cell": {"a": 4.16, "b": 16.053, "c": 10.995}, "sites": [["Fr", "4c", 0, 0.262, 0.25], ["Co", "4c", 0, 0.5351, 0.25], ["Am", "4a", 0, 0, 0], ["Se", "4c", 0, 0.9479, 0.25], ["Se", "8f", 0, 0.3844, 0.5654]], "relaxed_in": "r²SCAN+rVV10", "starting_structure": "a guess, made by putting other elements into another crystal's structure, with its cell estimated from like compounds, by learned potentials and a fit to DFT's volumes"}, "values": {"magnetic_order": "antiferromagnetic", "kind_of_order_is_decided_in_this_method": false, "net_moment_μB_per_formula_unit": 0.0, "site_moments_μB": {"Co": [2.34, -2.34], "Am": [5.91, -5.91], "Se1": [0.14, -0.14], "Se2": [0.15, -0.15]}, "with_spin_orbit": {"sizes_of_spin_moments_μB": {"Co": 2.32, "Am": 5.68, "Se": 0.14}}, "without_it_on_the_same_k_points": {"sizes_of_spin_moments_μB": {"Co": 2.34, "Am": 5.91, "Se": 0.15}}, "list_of_orders": [{"order": "the ground state's order (spins opposed in all of the Am–Co pairs at 3.54 Å, none of the Am–Am pairs at 5.59 Å, none of the Co–Co pairs at 5.72 Å and none of the Am–Co pairs at 7.89 Å)", "energy_meV_per_magnetic_atom": -60}, {"order": "Am opposed to Co (spins opposed in all of the Am–Co pairs at 3.54 Å, none of the Am–Am pairs at 5.59 Å, none of the Co–Co pairs at 5.72 Å and all of the Am–Co pairs at 7.89 Å)", "energy_meV_per_magnetic_atom": -59}, {"order": "spins opposed in half of the Am–Co pairs at 3.54 Å, none of the Am–Am pairs at 5.59 Å, all of the Co–Co pairs at 5.72 Å and half of the Am–Co pairs at 7.89 Å", "energy_meV_per_magnetic_atom": -38}, {"order": "spins opposed in half of the Am–Co pairs at 3.54 Å, all of the Am–Am pairs at 5.59 Å, all of the Co–Co pairs at 5.72 Å and half of the Am–Co pairs at 7.89 Å", "energy_meV_per_magnetic_atom": -30}, {"order": "parallel spins", "energy_meV_per_magnetic_atom": 0}]}, "ground_state": {"method": "r²SCAN+rVV10", "program": "dft", "energy_above_hull_meV_per_atom": 0}, "notes_on_the_results": {"notes": ["By their coarse meshes of k-points, the list's energies can be several meV off.", "The magnetic order is undecided, since the lowest states are too close to rank with confidence. One of them has a net moment of 3.0 μB per formula unit, and the values are for another. Spins are opposed in all of the Am–Co pairs at 3.49 Å and in none of the Am–Am pairs at 4.16 Å. The spins form alternating (012) layers, 2.6 Å apart. The pairs that Se bridges at over 140° are Am–Se–Am at 5.50 Å (146°), all parallel.", "This is the lowest state found from 12 collinear starts. The list's distances and energies, per Co or Am atom, are from rougher runs with fewer k-points, on the structure relaxed from parallel spins. With the two compared states relaxed and with the full k-points, this state lies 67 meV per Co or Am atom below parallel spins. The list leaves out further states, from −22 up.", "Spin–orbit coupling takes the ground state's density of states at the Fermi level from 0.42 to 0.52 per eV per atom."]}}